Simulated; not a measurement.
{"formula": "Y3AlSe6", "space_group": "Cmc2_1", "property": "Raman spectrum", "method": {"name": "harmonic modes at Γ, from force constants by displacements in r²SCAN+rVV10, and Born charges and Raman tensors by perturbation theory in r²SCAN, with Placzek's formula for a powder's areas at 532 nm and 300 K, off resonance", "program": "The DFT code, with our own scripts for the modes, their symmetries and their areas", "known_error": "In our tests on 40 insulators, half of 110 measured Raman lines were met within 1.4%, and nine in ten within 7%; the line of largest area was the one that is measured strongest in 8 of 10 crystals (whose spectra we took from memory), and no efficiency was set against a measured one."}, "notes": ["Strongest means of largest area. Widths aren't calculated, and a narrow line may stand taller.", "Only a few kinds of bond are examined in naming a mode's motion, so it may also stretch others.", "Stability away from Γ wasn't calculated.", "The remaining notes are on the crystal's structure and ground state.", "The gap in r²SCAN+rVV10 is typically 20 to 30% too narrow, by our tests."], "caution": "Some of these results are doubtful; see the notes after them.", "values": {"lines_allowed_by_symmetry": 57, "strongest_line_cm-1": 176, "strongest_line_percent_of_area": 11, "strongest_line_efficiency_1e-9_per_cm_per_sr": 250, "total_efficiency_1e-9_per_cm_per_sr": 2300, "lines": [{"frequency_cm-1": 64, "symmetry": "A1", "area_percent_of_strongest": 73, "kinetic_energy_and_motion": "Se 66%, Y 34%"}, {"frequency_cm-1": 70, "symmetry": "A2", "area_percent_of_strongest": 5, "kinetic_energy_and_motion": "Se 55%, Y 42%"}, {"frequency_cm-1": 71, "symmetry": "B1", "area_percent_of_strongest": 19, "kinetic_energy_and_motion": "Y 52%, Se 48%"}, {"frequency_cm-1": 73, "symmetry": "B2", "area_percent_of_strongest": "<1", "kinetic_energy_and_motion": "Se 55%, Y 42%"}, {"frequency_cm-1": 75, "symmetry": "A2", "area_percent_of_strongest": 6, "kinetic_energy_and_motion": "Se 55%, Y 44%"}, {"frequency_cm-1": 81, "symmetry": "A1", "area_percent_of_strongest": 13, "kinetic_energy_and_motion": "Se 69%, Y 26%"}, {"frequency_cm-1": 83, "symmetry": "B1", "area_percent_of_strongest": "<1", "kinetic_energy_and_motion": "Se 51%, Y 47%"}, {"frequency_cm-1": 85, "symmetry": "A2", "area_percent_of_strongest": 8, "kinetic_energy_and_motion": "Se 75%, Y 16%"}, {"frequency_cm-1": 88, "symmetry": "A1", "area_percent_of_strongest": 93, "kinetic_energy_and_motion": "Se 64%, Y 31%"}, {"frequency_cm-1": 94, "symmetry": "B2", "area_percent_of_strongest": "<1", "kinetic_energy_and_motion": "Se 64%, Y 29%"}, {"frequency_cm-1": 96, "symmetry": "A2", "area_percent_of_strongest": "<1", "kinetic_energy_and_motion": "Se 64%, Y 36%"}, {"frequency_cm-1": 96, "symmetry": "B1", "area_percent_of_strongest": 1, "kinetic_energy_and_motion": "Se 80%"}, {"frequency_cm-1": 100, "symmetry": "B2", "area_percent_of_strongest": 8, "kinetic_energy_and_motion": "Y 53%, Se 43%"}, {"frequency_cm-1": 104, "symmetry": "A1", "area_percent_of_strongest": 24, "kinetic_energy_and_motion": "Se 65%, Y 29%"}, {"frequency_cm-1": 108, "symmetry": "B2", "area_percent_of_strongest": 3, "kinetic_energy_and_motion": "Se 60%, Y 40%"}, {"frequency_cm-1": 114, "symmetry": "A1", "area_percent_of_strongest": 32, "kinetic_energy_and_motion": "Se 86%"}, {"frequency_cm-1": 115, "symmetry": "A2", "area_percent_of_strongest": 3, "kinetic_energy_and_motion": "Y 53%, Se 46%"}, {"frequency_cm-1": 118, "symmetry": "B1", "area_percent_of_strongest": 23, "kinetic_energy_and_motion": "Se 82%, Y 18%"}, {"frequency_cm-1": 119, "symmetry": "B2", "area_percent_of_strongest": 11, "kinetic_energy_and_motion": "Se 71%, Y 20%"}, {"frequency_cm-1": 120, "symmetry": "B1", "area_percent_of_strongest": 25, "kinetic_energy_and_motion": "Se 92%"}, {"frequency_cm-1": 123, "symmetry": "A2", "area_percent_of_strongest": "<1", "kinetic_energy_and_motion": "Se 75%, Y 22%; turns AlSe₄ groups"}, {"frequency_cm-1": 126, "symmetry": "A1", "area_percent_of_strongest": 38, "kinetic_energy_and_motion": "Se 69%, Y 25%"}, {"frequency_cm-1": 135, "symmetry": "B1", "area_percent_of_strongest": 3, "kinetic_energy_and_motion": "Se 96%; bends AlSe₄ groups"}, {"frequency_cm-1": 136, "symmetry": "A2", "area_percent_of_strongest": 8, "kinetic_energy_and_motion": "Se 79%, Y 21%; turns AlSe₄ groups"}, {"frequency_cm-1": 143, "symmetry": "A2", "area_percent_of_strongest": "<1", "kinetic_energy_and_motion": "Se 92%"}, {"frequency_cm-1": 146, "symmetry": "A1", "area_percent_of_strongest": 12, "kinetic_energy_and_motion": "Se 59%, Y 38%"}, {"frequency_cm-1": 150, "symmetry": "B2", "area_percent_of_strongest": 39, "kinetic_energy_and_motion": "Se 86%; stretches Y–Se"}, {"frequency_cm-1": 150, "symmetry": "B1", "area_percent_of_strongest": 15, "kinetic_energy_and_motion": "Se 71%, Y 29%; stretches Y–Se"}, {"frequency_cm-1": 154, "symmetry": "A2", "area_percent_of_strongest": 1, "kinetic_energy_and_motion": "Se 53%, Y 47%; stretches Y–Se"}, {"frequency_cm-1": 157, "symmetry": "B1", "area_percent_of_strongest": 18, "kinetic_energy_and_motion": "Se 51%, Y 49%; stretches Y–Se"}, {"frequency_cm-1": 157, "symmetry": "A1", "area_percent_of_strongest": 31, "kinetic_energy_and_motion": "Y 53%, Se 46%; stretches Y–Se"}, {"frequency_cm-1": 158, "symmetry": "B2", "area_percent_of_strongest": 28, "kinetic_energy_and_motion": "Se 75%, Y 24%; stretches Y–Se"}, {"frequency_cm-1": 158, "symmetry": "A1", "area_percent_of_strongest": 62, "kinetic_energy_and_motion": "Se 75%, Y 23%"}, {"frequency_cm-1": 162, "symmetry": "B2", "area_percent_of_strongest": 12, "kinetic_energy_and_motion": "Se 87%; bends AlSe₄ groups"}, {"frequency_cm-1": 167, "symmetry": "A1", "area_percent_of_strongest": 9, "kinetic_energy_and_motion": "Se 60%, Y 39%; stretches Y–Se"}, {"frequency_cm-1": 167, "symmetry": "B2", "area_percent_of_strongest": 18, "kinetic_energy_and_motion": "Se 56%, Y 44%; stretches Y–Se"}, {"frequency_cm-1": 171, "symmetry": "A2", "area_percent_of_strongest": "<1", "kinetic_energy_and_motion": "Y 55%, Se 45%; stretches Y–Se"}, {"frequency_cm-1": 174, "symmetry": "B2", "area_percent_of_strongest": 19, "kinetic_energy_and_motion": "Y 56%, Se 44%; stretches Y–Se"}, {"frequency_cm-1": 174, "symmetry": "B1", "area_percent_of_strongest": 25, "kinetic_energy_and_motion": "Se 64%, Y 34%; stretches Y–Se"}, {"frequency_cm-1": 176, "symmetry": "A1", "area_percent_of_strongest": 100, "kinetic_energy_and_motion": "Se 69%, Y 30%; stretches Y–Se"}, {"frequency_cm-1": 177, "symmetry": "A2", "area_percent_of_strongest": 6, "kinetic_energy_and_motion": "Se 64%, Y 34%; stretches Y–Se"}, {"frequency_cm-1": 182, "symmetry": "B2", "area_percent_of_strongest": 5, "kinetic_energy_and_motion": "Se 60%, Y 38%; stretches Y–Se"}, {"frequency_cm-1": 192, "symmetry": "B1", "area_percent_of_strongest": 5, "kinetic_energy_and_motion": "Y 61%, Se 38%; stretches Y–Se"}, {"frequency_cm-1": 193, "symmetry": "A1", "area_percent_of_strongest": 8, "kinetic_energy_and_motion": "Y 57%, Se 42%; stretches Y–Se"}, {"frequency_cm-1": 199, "symmetry": "B2", "area_percent_of_strongest": 1, "kinetic_energy_and_motion": "Y 54%, Se 46%; stretches Y–Se"}, {"frequency_cm-1": 206, "symmetry": "B1", "area_percent_of_strongest": 3, "kinetic_energy_and_motion": "Y 54%, Se 45%; stretches Y–Se"}, {"frequency_cm-1": 210, "symmetry": "B2", "area_percent_of_strongest": 3, "kinetic_energy_and_motion": "Se 85%; stretches Al–Se symmetrically"}, {"frequency_cm-1": 210, "symmetry": "A1", "area_percent_of_strongest": 29, "kinetic_energy_and_motion": "Se 86%; stretches Al–Se symmetrically"}, {"frequency_cm-1": 215, "symmetry": "A2", "area_percent_of_strongest": 25, "kinetic_energy_and_motion": "Se 77%, Y 23%; stretches Y–Se"}, {"frequency_cm-1": 225, "symmetry": "B2", "area_percent_of_strongest": 2, "kinetic_energy_and_motion": "Se 73%, Y 27%; stretches Y–Se"}, {"frequency_cm-1": 228, "symmetry": "A1", "area_percent_of_strongest": 11, "kinetic_energy_and_motion": "Y 51%, Se 49%; stretches Y–Se"}, {"frequency_cm-1": 328, "symmetry": "B2", "area_percent_of_strongest": 3, "kinetic_energy_and_motion": "Al 81%, Se 19%; stretches Al–Se antisymmetrically"}, {"frequency_cm-1": 340, "symmetry": "A1", "area_percent_of_strongest": 3, "kinetic_energy_and_motion": "Al 80%, Se 17%; stretches Al–Se antisymmetrically"}, {"frequency_cm-1": 347, "symmetry": "B1", "area_percent_of_strongest": "<1", "kinetic_energy_and_motion": "Al 79%, Se 20%; stretches Al–Se antisymmetrically"}, {"frequency_cm-1": 357, "symmetry": "A2", "area_percent_of_strongest": 5, "kinetic_energy_and_motion": "Al 80%, Se 19%; stretches Al–Se antisymmetrically"}, {"frequency_cm-1": 379, "symmetry": "A1", "area_percent_of_strongest": 5, "kinetic_energy_and_motion": "Al 85%; stretches Al–Se antisymmetrically"}, {"frequency_cm-1": 390, "symmetry": "B2", "area_percent_of_strongest": "<1", "kinetic_energy_and_motion": "Al 85%; stretches Al–Se antisymmetrically"}], "optical_modes_by_where_symmetry_allows_them": {"Raman": "13A2", "Raman and infrared": "16A1 + 12B1 + 16B2"}, "mean_electronic_permittivity": 6.64}, "structure": {"cell": {"a": 11.152, "b": 13.795, "c": 6.698}, "sites": [["Y", "4a", 0, 0.0969, 0], ["Y", "8b", 0.183, 0.4014, 0.0986], ["Al", "4a", 0, 0.2973, 0.6368], ["Se", "4a", 0, 0.2813, 0.2836], ["Se", "4a", 0, 0.4585, 0.7785], ["Se", "8b", 0.1633, 0.0344, 0.2978], ["Se", "8b", 0.1668, 0.2321, 0.813]], "relaxed_in": "r²SCAN+rVV10", "starting_structure": "a calculated one from the Alexandria database"}, "ground_state": {"method": "r²SCAN+rVV10", "program": "dft", "energy_above_hull_meV_per_atom": 2, "magnetic_order": "none"}, "notes_on_the_results": {"notes": ["The line at 88 cm⁻¹ is 93% as strong as the strongest, so a small error could make them change places.", "A spectrum might not resolve the strongest and the lines at 174.3 and 177.0 cm⁻¹. As one line, they would have an efficiency of 328 × 10⁻⁹ per cm and steradian, but only vibrations that symmetry makes equal count as one line here.", "In the vibration at 176 cm⁻¹, with the largest move of an atom taken as 0.1 Å, the first-order changes of length include +0.03 to +0.06 Å for Al–Se (2.38 to 2.42 Å long, and changing most at 2.38) and −0.13 to +0.11 Å for Y–Se (2.79 to 3.18 Å long, and changing most at 3.02).", "For the three strongest lines, the sites with at least 15% of the kinetic energy are: Se4 (39%), Se1 (20%) and Y2 (18%) in the A1 line at 176 cm⁻¹; Se3 (37%) and Y2 (30%) in the A1 line at 88 cm⁻¹; Se3 (44%) and Y1 (31%) in the A1 line at 64 cm⁻¹. An element's sites are numbered in the structure's order.", "With a least direct gap of only 2.14 eV in r²SCAN+rVV10, the Raman strengths are rough, and in our test a gap of 1.2 eV gave ZnO the wrong strongest line. They grow fast as a gap narrows, so any error in the gap shows in them, and a laser of 2.33 eV that is near the real gap, or above it, gives other strengths, by resonance.", "Polar modes are given at their transverse frequencies, with only the Raman area that is scattered within about 15 cm⁻¹ of those. Their longitudinal and oblique waves scatter at other frequencies, up to 397 cm⁻¹, and are left out of the lines, the total and the shares."]}, "run_times": {"this_property": ["r²SCAN+rVV10 finite-difference Γ-point phonons with their ground state (20 atoms, 32 k-points): 5.3 min on 16 vCPUs (Intel Xeon).", "r²SCAN DFPT permittivity and Born charges with their ground state (20 atoms, 32 k-points, 150-point k-mesh for the density and further k-points of its own for the field's response): 9 s on one H100 GPU.", "r²SCAN DFPT Raman tensors and χ⁽²⁾ with their ground state (20 atoms, 36 k-points, 80-point k-mesh for the density and further k-points of its own for the field's response): 20 min on 16 vCPUs (Intel Xeon).", "Together these used 6.8 vCPU-hours and 9 s of an H100."]}}